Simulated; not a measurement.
{"formula": "CuBe", "space_group": "Pm-3m", "property": "relaxed structure and formation energy", "method": {"name": "r²SCAN", "program": "dft", "known_error": "On alloys and other crystals with few anions or none in our tests, it missed measured formation enthalpies by 0.05 eV per atom and volumes by 1.5% on average. Its competing phases and elements may have used one too. Put on one zero, their energies agreed within 0.13 meV per atom in nine of ten, but about one magnetic run in fifty ended in another state."}, "notes": ["A learned potential took the relaxation's first steps, and DFT finished it. No distortion of lower symmetry was looked for, except any that an order of spins or orbitals brings, so the crystal may be unstable against one.", "The hull is built from a list of measured and predicted phases of these elements, in the same method. Most of those were relaxed by a learned potential and then loosely by DFT, which in a few left the potential's cell as it was.", "In our tests the cohesive energies of 22 transition metals missed by 0.4 eV per atom on average, and a compound carries its elements' errors in proportion.", "The states at the Fermi level are averaged over about 0.1 eV.", "The formation energy is relative to fcc Cu and hcp Be."], "structure": {"cell": {"a": 2.673}, "sites": [["Cu", "1a", 0, 0, 0], ["Be", "1b", 0.5, 0.5, 0.5]], "relaxed_in": "r²SCAN", "before_relaxation": {"source": "a measured one from the Crystallography Open Database", "space_group": "Pm-3m", "cell": {"a": 2.698}, "sites": [["Cu", "1a", 0, 0, 0], ["Be", "1b", 0.5, 0.5, 0.5]]}}, "values": {"formation_energy_eV_per_atom": -0.114, "energy_above_hull_meV_per_atom": 0, "cohesive_energy_eV_per_atom": 3.96, "band_gap_eV": 0.0, "states_at_fermi_level_per_eV_per_atom": 0.23, "unenhanced_sommerfeld_coefficient_mJ_per_K2_per_mol_of_atoms": 0.55, "density_g_per_cm3": 6.31, "volume_Å3_per_atom": 9.55, "magnetic_order": "none", "dimensions_of_bonding": 3, "is_polar": false, "nearest_neighbours_Å": {"Cu–Be": 2.31}, "neighbours": {"Cu": "8 Be at 2.31 Å and 6 Cu at 2.67 Å", "Be": "8 Cu at 2.31 Å and 6 Be at 2.67 Å"}, "lowest_mixture_of_other_formulas": [{"formula": "CuBe2", "space_group": "Fd-3m", "share_of_atoms": 0.75, "formation_energy_eV_per_atom": -0.149, "structure_is_from": "the Materials Project"}, {"formula": "Cu", "share_of_atoms": 0.25}], "energy_above_that_mixture_meV_per_atom": -2}, "measured": ["Measured at an unlisted temperature: a = 2.698 Å (Wyckoff, Crystal Structures, volume 1, 1963; COD 9008807). The relaxed volume is 2.8% smaller.", "Measured: volume 9.82 Å³/atom (diffraction)."], "notes_on_the_results": {"notes": ["Learned potentials relaxed some other structures of this formula and put them higher, and DFT didn't calculate them. The nearest is in space group P2_13, and is estimated to lie about 70 meV per atom higher.", "The relaxed crystal is itself among the listed phases, one from the Materials Project, and the Materials Project or the COD lists a sample in its space group.", "No lower state came from starting with parallel spins."]}, "run_times": {"relaxation_and_ground_state": ["r²SCAN single point, 4 runs (2 atoms): from 4 s (500 k-points, spin-polarised) to 4 s (2,916 k-points, spin-polarised, light settings) on 4 vCPUs (AMD EPYC), summing to 16 s.", "r²SCAN relaxation, 2 runs (2 atoms): 6 s (4,394 k-points, 6 steps) and 8 s (10,976 k-points, 4 steps) on 4 vCPUs (AMD EPYC).", "r²SCAN single point with band energies (2 atoms, 2,916 k-points, bands at 338 k-points): 7 s on 4 vCPUs (AMD EPYC).", "Together these used 2.5 vCPU-minutes."]}}